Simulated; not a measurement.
{"formula": "La3Co7Pt2", "space_group": "R-3m", "property": "orbital make-up of the electronic states", "method": {"name": "r²SCAN, with Löwdin's projections of the states", "program": "our DFT code", "known_error": "In our tests on 61 crystals, our DFT code and VASP agreed within 0.05 eV on a centre and 1 point on a share nine times in ten, but another choice of orbitals often changes a share by 10 to 60% of itself, and typically moves a centre by 0.1 eV, or by 0.3 for an early metal's d and 0.7 for a metal's p."}, "notes": ["Our DFT code projects the states on free atoms' orbitals, made orthogonal by Löwdin's method, and our own script averages over energy, so counts and shares are approximate.", "A shell's centre is the mean energy of the middle 80% of its filled states, over all its element's atoms, and its marks are the means around their 10% and 90% points. Its count includes its share of the bonds, so a formally empty shell has one too.", "Energies are from the Fermi level, and states are counted down to −12 eV, or −17 for La 5d. A shell may have gaps between its marks, so its centre is a mean and needn't be a level. Weight in a distant band can pull a mark far out, and the centre too.", "Densities of states are of both spins, and are converged to about 5%, except beside narrow peaks and in dips. Those at the Fermi level are averaged over about 0.1 eV, so beside a steep edge they take in its tail.", "The rest of the states lies in shells that aren't named, such as most elements' outer s, or in no orbital, as between the atoms. Most metals' empty p shells aren't projected on, so their neighbours' counts and shares take in part of that weight.", "The d shell of La is wide enough to take in part of the neighbours' states, so its weight in the filled states and at the Fermi level can be too high.", "The f shell of La is empty in the free atom, so its count is mixed in from other states, and its weight in the filled states and at the Fermi level depends much on the projection.", "These states are calculated without spin–orbit coupling, which would split Pt 5d.", "The remaining notes are on the crystal's structure and ground state.", "r²SCAN puts the magnetic metals Cr, Fe and Co too low in energy beside many of their compounds, so one that has been made can seem unstable, most of all where that element is among its competing phases.", "A non-collinear magnetic order, of which none was calculated, may be lower.", "r²SCAN can give a metal moments that are too large, or that the real one lacks, and can choose the wrong order."], "caution": "The crystal's structure or ground state is in some doubt; see the notes after the results.", "values": {"filled_shells": {"La 5d": {"electrons_per_atom": 2.6, "centre_eV": -2.55, "lower_mark_eV": -5.2, "upper_mark_eV": -0.7}, "La 4f": {"electrons_per_atom": 0.2, "centre_eV": -1.75, "lower_mark_eV": -4.1, "upper_mark_eV": -0.5}, "Co 3d": {"electrons_per_atom": 7.7, "centre_eV": -2.23, "lower_mark_eV": -3.9, "upper_mark_eV": -0.8}, "Pt 5d": {"electrons_per_atom": 9.0, "centre_eV": -3.43, "lower_mark_eV": -5.1, "upper_mark_eV": -1.2}}, "states_at_the_fermi_level_per_eV_per_atom": 0.34, "mean_states_per_eV_per_atom_in_ranges_from_the_fermi_level": {"−1.5 to 0 eV": 1.28, "−0.3 to 0 eV": 0.37, "0 to 0.3 eV": 0.61, "0 to 1.5 eV": 0.85}, "shares_at_the_fermi_level_percent": {"Co 3d": 55, "La 5d": 18, "Pt 5d": 5, "La 4f": 3, "the rest": 19}, "states_at_the_fermi_level_per_eV_per_atom_of_its_element": {"La 5d": 0.24, "La 4f": 0.042, "Co 3d": 0.32, "Pt 5d": 0.096}}, "structure": {"cell": {"a": 5.11, "c": 26.766}, "sites": [["La", "3a", 0, 0, 0], ["La", "6c", 0, 0, 0.1389], ["Co", "3b", 0, 0, 0.5], ["Co", "18h", 0.1691, 0.8309, 0.2517], ["Pt", "6c", 0, 0, 0.3319]], "relaxed_in": "r²SCAN", "starting_structure": "a guess, made by putting other elements into a known structure and scaling its cell"}, "ground_state": {"method": "r²SCAN", "program": "our DFT code", "energy_above_hull_meV_per_atom": 275, "magnetic_order": "ferrimagnetic", "kind_of_order_is_decided_in_this_method": false}, "notes_on_the_results": {"notes": ["Within 1.5 eV of the Fermi level the density of states, per eV and atom and averaged over about 0.1 eV, is highest (1.85) at −0.95 eV. Within 1.5 eV of the Fermi level it is lowest (0.32) at −0.05 eV.", "The remaining notes are on the crystal's structure and ground state.", "The magnetic order is undecided, since most of the net moment is that of Co spins, alone or in chains or layers, on which the other spins' couplings largely cancel, and no order was obtained that differs only in that these alternate."]}, "run_times": {"this_property": ["Our DFT code, r²SCAN single point with density of states (12 atoms, 8×8×8 k-mesh, 15×15×15 k-mesh for the density of states, spin-polarised): 4.2 min on 16 vCPUs (AMD EPYC)."]}}